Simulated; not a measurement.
{"formula": "K2CeBiSe4", "space_group": "P2/m", "property": "relaxed structure and formation energy", "method": {"name": "r²SCAN+rVV10", "program": "dft"}, "notes": ["A learned potential took the relaxation's first steps, and DFT finished it. No distortion of lower symmetry was looked for, except any that an order of spins or orbitals brings, so the crystal may be unstable against one.", "The hull is built from a list of measured and predicted phases of these elements, in the same method. Most of those were relaxed by a learned potential and then loosely by DFT, which in a few left the potential's cell as it was.", "Without spin–orbit coupling, which lowers free atoms of Tl, Pb, Bi and Po, the cohesive energy is too high.", "A label such as K1 counts that element's sites, in the structure's order.", "The formation energy is relative to bcc K, fcc Ce, rhombohedral Bi and trigonal Se.", "Our list of phases has no other structure of this formula, so none was compared.", "r²SCAN leaves the 4f electron of trivalent Ce at the Fermi level, which can make an insulator a metal. A partly filled 4f shell has several states in r²SCAN, and a calculation can end in one that is up to 0.1 eV per atom above the lowest.", "Beside the open 4f shell of trivalent Ce, Eu or Yb, the gap in r²SCAN+rVV10 usually opens at the 4f levels, and was 4 to 8 times too narrow in our tests on five oxides.", "r²SCAN+rVV10 can choose the wrong magnetic order, or give one to a crystal that really has none.", "The moment on Ce is the spin alone, without the orbital moment, which opposes the spin and is usually larger."], "caution": "Some of these results are doubtful; see the notes after them.", "values": {"formation_energy_eV_per_atom": -1.477, "energy_above_hull_meV_per_atom": 1, "cohesive_energy_eV_per_atom": 3.92, "band_gap_eV": 0.71, "gap_is_direct": false, "least_direct_gap_eV": 0.72, "density_g_per_cm3": 5.05, "volume_Å3_per_atom": 30.54, "magnetic_order": "antiferromagnetic", "kind_of_order_is_decided_in_this_method": false, "net_moment_μB_per_formula_unit": 0.0, "dimensions_of_bonding": 3, "is_polar": false, "nearest_neighbours_Å": {"Bi–Se": 2.96, "Ce–Se": 2.98, "K–Se": 3.29}, "neighbours": {"K1": "6 Se (4 at 3.30 and 2 at 3.31 Å) [KSe₆ octahedron, angles 82 to 98°]", "K2": "6 Se at 3.29 Å [KSe₆ octahedron, angles 81 to 99°]", "Ce": "6 Se (4 at 2.98 and 2 at 2.99 Å) [CeSe₆ octahedron, angles 87 to 93°]", "Bi": "6 Se (2 at 2.96 and 4 at 2.97 Å) [BiSe₆ octahedron, angles 87 to 93°]", "Se1": "1 Bi at 2.96 Å, 2 Ce at 2.98 Å and 3 K (2 at 3.29 and 1 at 3.31 Å)", "Se2": "2 Bi at 2.97 Å, 1 Ce at 2.99 Å and 3 K (1 at 3.29 and 2 at 3.30 Å)"}, "lowest_mixture_of_other_formulas": [{"formula": "KBiSe2", "space_group": "R-3m", "share_of_atoms": 0.5, "formation_energy_eV_per_atom": -0.928}, {"formula": "KCeSe2", "space_group": "R-3m", "share_of_atoms": 0.5, "formation_energy_eV_per_atom": -2.028, "structure_is_by_analogy": true}], "energy_above_that_mixture_meV_per_atom": 1}, "structure": {"cell": {"a": 7.475, "b": 4.317, "c": 7.971, "beta": 108.2}, "sites": [["K", "1a", 0, 0, 0], ["K", "1e", 0.5, 0.5, 0], ["Ce", "1f", 0, 0.5, 0.5], ["Bi", "1g", 0.5, 0, 0.5], ["Se", "2m", 0.2403, 0, 0.7149], ["Se", "2n", 0.2635, 0.5, 0.2849]], "relaxed_in": "r²SCAN+rVV10", "before_relaxation": {"source": "a calculated one from the Alexandria database", "space_group": "P2/m", "cell": {"a": 7.536, "b": 4.376, "c": 8.09, "beta": 108.22}, "sites": [["K", "1a", 0, 0, 0], ["K", "1e", 0.5, 0.5, 0], ["Ce", "1f", 0, 0.5, 0.5], ["Bi", "1g", 0.5, 0, 0.5], ["Se", "2m", 0.2356, 0, 0.7102], ["Se", "2n", 0.2625, 0.5, 0.2891]]}}, "notes_on_the_results": {"notes": ["The lowest orders that were compared lie within 1 meV per magnetic atom of each other, so in this method the crystal would order only below about 10 K, if at all, unless other pairs of spins couple more strongly.", "Through its 6 Se, Ce shares edges with 2 Ce and 4 Bi. Through its 6 Se, Bi shares edges with 4 Ce and 2 Bi. That count leaves out K.", "The magnetic order is undecided, since the states that were compared may fill their orbitals differently.", "Its gap is called direct or indirect in the zone of the magnetic cell, which is twice as large as the crystal's primitive cell and folds its bands. The calculation leaves out spin–orbit coupling, which may narrow or close its gap. In our tests on 266 insulators with bismuth, it took 0.45 eV off the gap in the median, and up to 1.7.", "Its bands and formation energy have no values with spin–orbit coupling, since the further runs for that didn't find the crystal's gap again, even without the coupling. In r²SCAN+rVV10 their gaps are 0.28 eV with it and 0.30 eV without it, on their own k-mesh."], "on_the_method": {"known_error": "On compounds with a large volume per atom in our tests, it missed measured formation enthalpies by 0.06 eV per atom and volumes by 1.7% on average. Its competing phases and elements may have used any of our builds. Put on one zero, their energies agreed within 0.13 meV per atom in nine of ten, but about one magnetic run in fifty ended in another state."}}, "run_times": {"relaxation_and_ground_state": ["The learned potential PET-MAD, first guess at the structure, which DFT may not use (8 atoms): 12 s on 4 vCPUs (Intel Xeon).", "r²SCAN+rVV10 single point, 4 runs (8 atoms, spin-polarised): from 58 s (80 k-points, light settings) to 99 s (36 k-points) on 4 vCPUs (Intel Xeon), summing to 4.7 min.", "r²SCAN+rVV10 single point, 12 runs (spin-polarised): from 10 s (16 atoms, 40 k-points, light settings) to 2.6 min (16 atoms, 84 k-points) on 16 vCPUs, summing to 9.7 min.", "r²SCAN+rVV10 relaxation, 2 runs (8 atoms, spin-polarised): 87 s (80 k-points, 6 steps) and 3.1 min (168 k-points, 4 steps) on 16 vCPUs (Intel Xeon).", "r²SCAN+rVV10 single point (8 atoms, 80 k-points, light settings): 20 s on 4 vCPUs (Intel Xeon).", "r²SCAN+rVV10 single point with band energies, 3 runs (16 atoms, spin-polarised): from 52 s (3×3×3 k-mesh, bands at 9 k-points) to 2.4 min (84 k-points, bands at 104 k-points) on 16 vCPUs, summing to 4.2 min.", "r²SCAN+rVV10+SOC single point with band energies, 2 runs (16 atoms, 3×3×3 k-mesh): 3.0 min (bands at 9 k-points) and 18 min (with a search for the band edges over many further k-points) on 16 vCPUs (AMD EPYC).", "Together these used 11 vCPU-hours."]}}